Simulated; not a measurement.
{"formula": "KLi2Pu2O7", "space_group": "C2/m", "property": "refractive index and optical absorption", "method": {"name": "r²SCAN by independent particles, moved to HSE06's gap, without excitons, local fields, phonons or spin–orbit coupling", "program": "dft", "known_error": "We have no test on magnets, and in our tests on 54 other crystals with direct gaps over 1.2 eV, it missed the refractive index measured below the gap by 3% on average."}, "notes": ["Spin–orbit coupling, which is left out, splits a partly filled f shell, and may change the gap and this spectrum markedly.", "The onsets share the error of HSE06's gap. We have no test on such magnets, and in our tests on four magnetic dioxides of actinides HSE06 missed the measured gap by 0.3 eV on average.", "Coordinates of k are in the reciprocal axes of the conventional cell.", "The remaining notes are on the crystal's structure and ground state.", "A partly filled 5f shell has several states in r²SCAN, and a calculation can end in one that is up to 0.1 eV per atom above the lowest, with another gap and another ranking of the magnetic orders. An order of the 5f electrons can distort a crystal far more here than it really does: in our tests it strained a cubic one by 3.5%.", "r²SCAN puts the filled 5f levels of plutonium too high and the empty ones too low, so the real gap may be much wider than r²SCAN's, as it was by 1.5 to 2 eV in our tests of three dioxides.", "r²SCAN can choose the wrong magnetic order, or give one to a crystal that really has none."], "caution": "Some of these results are doubtful; see the notes after them.", "values": {"refractive_index_at_long_wavelengths": 2.24, "electronic_permittivity": 5.03, "refractive_index_at_589_nm": 2.56, "refractive_index_at_589_nm_by_polarisation": {"nearly perpendicular to the bc plane": 2.29, "along b": 2.43, "at 4° from c": 2.91}, "birefringence_at_long_wavelengths": 0.14, "birefringence_at_589_nm": 0.624, "abbe_number": null, "onset_of_direct_absorption_at_1_per_μm_eV": 2.27, "onset_above_band_gap_eV": 0.35, "onset_of_direct_absorption_at_10_per_μm_eV": 2.29, "direct_absorption_at_589_nm_per_μm": 0, "efficiency_of_an_ideal_solar_cell_0.5_μm_thick_by_direct_absorption_percent": 14.0}, "structure": {"cell": {"a": 18.239, "b": 4.285, "c": 8.456, "beta": 102.3}, "sites": [["K", "2a", 0, 0, 0], ["K", "2c", 0, 0, 0.5], ["Li", "4i", 0.2377, 0, 0.3843], ["Li", "4i", 0.2449, 0, 0.8441], ["Pu", "4i", 0.3794, 0, 0.1917], ["Pu", "4i", 0.3843, 0, 0.6927], ["O", "4i", 0.1165, 0, 0.3113], ["O", "4i", 0.1246, 0, 0.8104], ["O", "4i", 0.2719, 0, 0.1565], ["O", "4i", 0.2727, 0, 0.6231], ["O", "4i", 0.3734, 0, 0.9179], ["O", "4i", 0.3951, 0, 0.4662], ["O", "4i", 0.4929, 0, 0.2237]], "relaxed_in": "r²SCAN", "starting_structure": "a calculated one from the Alexandria database"}, "ground_state": {"method": "r²SCAN", "program": "dft", "energy_above_hull_meV_per_atom": 91, "magnetic_order": "antiferromagnetic"}, "notes_on_the_results": {"notes": ["Every transition is moved up by 1.65 eV, which makes the least direct gap 2.27 eV, as in HSE06. The band gap in HSE06 is 1.92 eV, and without phonons nothing is absorbed between the two.", "The transition across r²SCAN's least direct gap, at a point near k = (0.03, 0.07, −0.5), is weak: its Kane energy 2|p|²/m is 0.06 eV, as a mean over polarisations. No transition at that point up to 3.0 eV higher has a mean Kane energy of 1 eV. But absorption is strong just above that gap, so the transition across the least direct gap doesn't describe the edge.", "Some polarisation reaches 1 per μm at 2.27 eV, and at 3.14 eV all of them do, a spread of 0.87 eV. The first polarisation lies along c and the last nearly perpendicular to the bc plane, 86° apart.", "Up to 9 eV, the mean ε₂, smoothed by 0.1 eV, has peaks of 2.1 at 2.4 eV, 2.5 at 3.3 eV, 3.4 at 5.0 eV and 5.0 at 7.9 eV.", "The mean index rises by 0.0848 from 656 to 486 nm, for an Abbe number of 18.4, which doesn't count, since the crystal absorbs at or near those wavelengths.", "Sunlight (AM1.5G) offers 16.4 mA/cm² above the band gap of 1.92 eV, of which a film 500 nm thick on a mirror, with no reflection at its front, absorbs 9.5 by direct transitions. With only the radiative loss of a perfect absorber with that gap, a film's efficiency would be 14.0%. With so indirect a gap a real film also absorbs with a phonon's help, as silicon does, and could be far more efficient. That is as uncertain as the absorption near the edge.", "The shift exceeds the gap that it corrects, so the strength of the absorption near the edge is uncertain. Where that absorption is strong, the index is uncertain too, even at long wavelengths. In a magnet one shift for all transitions is crude, and those within an ion's own shell, which colour many such crystals, are missing. With Pu, spin–orbit coupling could lower the edge by anything from almost nothing to about 1.2 eV, and no value from this spectrum is corrected for that. If p, d or f levels of Pu form a band edge, spin–orbit coupling mixes them, which can brighten a weak or forbidden transition, though not one that parity forbids, and can shrink the spread between polarisations. r²SCAN misplaces the f levels of Pu, so the transitions from or to them are unreliable.", "The remaining notes are on the crystal's structure and ground state.", "The crystal's relaxation began in space group I4/mmm with 12 atoms in the primitive cell, and didn't keep that symmetry.", "The ground state's moments on plutonium are the spins alone, without the orbital moments that spin–orbit coupling brings. The real moments on plutonium, and their order, may be quite different, or they may vanish."]}, "run_times": {"this_property": ["HSE06 single point with band energies, 2 runs (24 atoms, 25 k-points, bands at 9 k-points, spin-polarised): 23 to 28 min each on 16 vCPUs (Intel Xeon).", "PBEsol+U single point, 2 runs (24 atoms, 10 k-points, spin-polarised): 14 to 21 s each on 4 vCPUs (AMD EPYC).", "PBEsol+U search for the lowest filling of the orbitals (24 atoms, 10 k-points, spin-polarised, light settings): 62 s on 4 vCPUs (AMD EPYC).", "r²SCAN single point with independent-particle optics, with its SCF unconverged (24 atoms, 144 k-points, 119 empty bands, spin-polarised): 14 min on 16 vCPUs (Intel Xeon).", "r²SCAN single point with independent-particle optics (24 atoms, 144 k-points, 119 empty bands, k·p interpolation between the k-points, spin-polarised): 14 min on 32 vCPUs (AMD EPYC).", "r²SCAN single point with independent-particle optics (24 atoms, 144 k-points, 1 k-point for the optics, 79 empty bands, spin-polarised): 14 min on 16 vCPUs (Intel Xeon).", "Together these used 29 vCPU-hours."]}}